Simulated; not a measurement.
{"formula": "KNaSe", "space_group": "Pnma", "property": "Seebeck coefficient against doping and temperature", "of": {"carriers": "electrons"}, "method": {"name": "Boltzmann equation at a constant relaxation time, on HSE06's bands with spin–orbit coupling, as our own script fitted them to its levels and r²SCAN's", "program": "The DFT code and BoltzTraP2 26.3.1", "known_error": "In our only tests with gaps over 1 eV in r²SCAN, on three oxides and TiCoSb, whose gaps reach 2.2 eV, it fell short of all 14 measured coefficients, typically by a third. Our checks add no k-points between the lines that a note describes, so a value can occasionally be off by several times what they show, above all where many bands cross near an edge, as in a supercell."}, "notes": ["Each mass is that of one parabolic band with as many electrons and the same conductivity or Seebeck coefficient.", "The values without an axis are for grains of all orientations side by side.", "While one sign of carrier conducts, the coefficient depends on how the relaxation time changes with energy, and not on its length. The second set of values has scattering in proportion to the density of states, which in doped crystals missed measurements by more, nearly always falling short, and sometimes had the wrong sign.", "The highest power factor is sought among the dopings of 10¹⁷ to 10²¹ per cm³ that give the coefficient the carriers' own sign, and leave the Fermi level within 0.5 eV of the gap.", "Doping only moves the Fermi level in the static crystal's bands, which is crude at 10²¹ per cm³. Phonon drag and polarons are left out, and whether the crystal can be so doped or so heated isn't calculated.", "The remaining notes are on the crystal's structure and ground state.", "The gap in r²SCAN+rVV10 is typically 20 to 30% too narrow, by our tests."], "caution": "Some of these results are doubtful; see the notes after them.", "structure": {"cell": {"a": 8.005, "b": 4.789, "c": 8.571}, "sites": [["K", "4c", 0.0108, 0.25, 0.1867], ["Na", "4c", 0.1471, 0.25, 0.5758], ["Se", "4c", 0.2801, 0.25, 0.8958]], "relaxed_in": "r²SCAN+rVV10", "starting_structure": "a measured one from the Crystallography Open Database"}, "values": {"net_doping_per_cm3": [1e+18, 1e+19, 1e+20, 1e+21], "seebeck_coefficient_microvolt_per_K": {"300 K": [-318, -140, -37, null], "600 K": [-408, -218, -73, null], "900 K": [-462, -268, -105, null]}, "seebeck_coefficient_with_scattering_by_density_of_states_microvolt_per_K": {"300 K": [-272, -102, -19, null], "600 K": [-359, -171, -41, null], "900 K": [-410, -217, -63, null]}, "seebeck_coefficient_by_axis_microvolt_per_K": {"a": {"300 K": [-318, -139, -38, null], "600 K": [-408, -218, -73, null], "900 K": [-462, -268, -104, null]}, "b": {"300 K": [-318, -139, -37, null], "600 K": [-408, -217, -72, null], "900 K": [-462, -268, -104, null]}, "c": {"300 K": [-318, -140, -38, null], "600 K": [-409, -218, -74, null], "900 K": [-463, -269, -106, null]}}, "conductivity_over_relaxation_time_1e18_per_ohm_m_s": {"300 K": [0.11, 1.1, 9.3, null], "600 K": [0.1, 1.0, 9.2, null], "900 K": [0.099, 0.98, 8.9, null]}, "conductivity_over_relaxation_time_by_axis_1e18_per_ohm_m_s": {"a": {"300 K": [0.11, 1.1, 9.3, null], "600 K": [0.1, 1.0, 9.1, null], "900 K": [0.099, 0.98, 8.9, null]}, "b": {"300 K": [0.1, 1.0, 8.9, null], "600 K": [0.1, 0.98, 8.8, null], "900 K": [0.095, 0.94, 8.5, null]}, "c": {"300 K": [0.11, 1.1, 9.7, null], "600 K": [0.11, 1.1, 9.6, null], "900 K": [0.1, 1.0, 9.4, null]}}, "fermi_level_above_the_conduction_band_bottom_eV": {"300 K": [-0.03, 0.06, 0.28, null], "600 K": [-0.11, 0.02, 0.28, null], "900 K": [-0.22, -0.03, 0.26, null]}, "conductivity_mass_in_electron_masses": {"300 K": [0.26, 0.27, 0.3, null], "600 K": [0.27, 0.28, 0.31, null], "900 K": [0.28, 0.29, 0.32, null]}, "seebeck_mass_in_electron_masses": {"300 K": [0.25, 0.26, 0.27, null], "600 K": [0.26, 0.26, 0.27, null], "900 K": [0.26, 0.26, 0.27, null]}, "highest_power_factor_over_relaxation_time_1e10_W_per_m_K2_s": {"300 K": 2.1, "600 K": 5.7, "900 K": 10}, "doping_at_that_power_factor_per_cm3": {"300 K": 1e+19, "600 K": 3e+19, "900 K": 6e+19}, "seebeck_coefficient_at_that_power_factor_microvolt_per_K": {"300 K": -130, "600 K": -135, "900 K": -137}, "gap_of_these_bands_eV": 3.01}, "ground_state": {"method": "r²SCAN+rVV10", "program": "dft", "energy_above_hull_meV_per_atom": 0, "magnetic_order": "none"}, "notes_on_the_results": {"notes": ["The bands are r²SCAN's, corrected by a fit to HSE06's own levels at 38 k-points. Near the edges the fit misses a point that is left out of it by about 1 meV, on average.", "The bands have a gap of 3.01 eV, against a gap of 2.73 eV in r²SCAN with spin–orbit coupling.", "Within 0.3 eV of their bottom, the conduction bands have minima at Γ (one valley).", "The sums count the calculated bands' states within 1.2 eV of the band edges, with BoltzTraP2's limit on the Fermi function's argument (fd._FD_XMAX) set to 60. For the second set, our script finds the mean squared velocity at each energy in bins of 0.005 meV, on up to eight randomly shifted k-meshes.", "BoltzTraP2 interpolated the bands from 238 k-points that symmetry leaves distinct, and misses further points near the edges by about 1 meV. The crystal's lattice planes lie up to 8.6 Å apart, so each k-point near a band edge was put on a line of 16 across the zone, at right angles to those planes. As a check, the sums were repeated with lines of half as many, and with a Fourier series that is smoother from one line to the next, each time with other random shifts. That changes the given tables of Seebeck coefficients and conductivities by 4% or less, with a coefficient's size taken as at least 86 μV/K and at most 500.", "A null Seebeck coefficient at one doping is where the Fermi level would lie over 0.5 eV beyond the gap, which wasn't calculated."]}, "run_times": {"this_property": ["r²SCAN single point, 2 runs (12 atoms): 6 s (45 k-points) and 15 s (128 k-points) on 4 vCPUs (AMD EPYC).", "r²SCAN single point with band energies (12 atoms, 45 k-points, bands at 67 k-points): 7 s on 16 vCPUs (AMD EPYC).", "r²SCAN single point with band energies (12 atoms, 45 k-points, bands at 4 k-points): 7 s on 4 vCPUs (AMD EPYC).", "r²SCAN+SOC single point with band energies, 4 runs (12 atoms, 45 k-points): from 9 s (bands at 8 k-points) to 16 s (bands at 35 k-points) on 16 vCPUs (AMD EPYC), summing to 54 s.", "Gaussian-process model of a hybrid's correction to the bands, 3 runs: 1 to 2 s each on 4 vCPUs (AMD EPYC), summing to 5 s.", "HSE06+SOC single point with band energies, 2 runs (12 atoms, 12 k-points, light settings): 1.8 min (bands at 12 k-points) and 5.3 min (bands at 18 k-points) on 16 vCPUs.", "r²SCAN+SOC single point with band energies, 2 runs (12 atoms, 45 k-points, bands at 83 k-points): 30 to 39 s each on 16 vCPUs (Intel Xeon).", "BoltzTraP2, band interpolation and Boltzmann transport, 3 runs (12 atoms, 11 bands): from 14 s to 14 s (both of those: 238 irreducible k-points) on 4 vCPUs (AMD EPYC), summing to 42 s.", "BoltzTraP2, band interpolation and search for valleys (12 atoms, 11 bands, 78 irreducible k-points): 3 s on 4 vCPUs (AMD EPYC).", "Together these used 2.5 vCPU-hours."]}}